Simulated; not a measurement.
{"formula": "Ag7Ga3", "space_group": "C2/m", "property": "electric field gradients and quadrupole couplings", "method": {"name": "r²SCAN", "program": "dft", "known_error": "In our tests on 74 crystals, 83 quadrupole couplings of various elements lay typically 10% from the measured ones, and within 25% four times in five, though small ones can be far off."}, "notes": ["The gradients are for atoms at rest. Vzz is the tensor's principal value of largest size. A coupling is the size of eQVzz/h, for the isotope's tabulated quadrupole moment Q (Stone, IAEA, INDC(NDS)-0833, 2021). A site's number counts its element's sites in the structure's order."], "caution": "Some of these results are doubtful; see the notes after them.", "structure": {"cell": {"a": 14.629, "b": 4.119, "c": 5.74, "beta": 102.33}, "sites": [["Ag", "2a", 0, 0, 0], ["Ag", "4i", 0.2029, 0, 0.6094], ["Ag", "4i", 0.3931, 0, 0.1823], ["Ag", "4i", 0.4061, 0, 0.6882], ["Ga", "2c", 0, 0, 0.5], ["Ga", "4i", 0.1984, 0, 0.1116]], "relaxed_in": "r²SCAN", "starting_structure": "a calculated one from the Alexandria database"}, "values": {"sites": {"Ag1": {"Vzz_1e21_V_per_m2": -2.92, "asymmetry": 0.26}, "Ag2": {"Vzz_1e21_V_per_m2": 1.58, "asymmetry": 0.89}, "Ag3": {"Vzz_1e21_V_per_m2": -2.48, "asymmetry": 0.21}, "Ag4": {"Vzz_1e21_V_per_m2": -2.04, "asymmetry": 0.14}, "Ga1": {"Vzz_1e21_V_per_m2": 2.57, "asymmetry": 0.34, "Vzz_axis": "at 84° to its shortest bond (to Ag)", "isotope": "69Ga", "quadrupole_coupling_size_MHz": 10.6, "highest_NQR_line_MHz": 5.41}, "Ga2": {"Vzz_1e21_V_per_m2": -1.6, "asymmetry": 0.61, "Vzz_axis": "at 42° to its shortest bond (to Ag)", "isotope": "69Ga", "quadrupole_coupling_size_MHz": 6.61, "highest_NQR_line_MHz": 3.51}}}, "ground_state": {"method": "r²SCAN", "program": "dft", "energy_above_hull_meV_per_atom": 40, "magnetic_order": "none"}, "notes_on_the_results": {"notes": ["At Ga1, a coarser mesh of k-points changes the gradient by 7%.", "By Löwdin's projections, Ga1's p orbital along the axis of Vzz holds 0.83 electrons, and the two across it 0.90 each on average; Ga2's p orbital along the axis of Vzz holds 0.93 electrons, and the two across it 0.82 each on average. These counts move charge from anions to cations, so they compare only between sites with like neighbours, and to about 0.03 electron. In our tests an imbalance of under 0.2 electron followed the gradient poorly.", "At Ag1, Ag2, Ag3 and Ag4, a coarser mesh of k-points may change the gradient by up to a quarter, or by 0.04 × 10²¹ V/m² where it is small.", "Where the asymmetry is near 1, Vzz's sign and axis say little."]}, "run_times": {"this_property": ["r²SCAN single point with electric field gradients, 2 runs (10 atoms): 27 s (1,296 k-points) and 36 s (2,520 k-points) on 16 vCPUs (AMD EPYC).", "r²SCAN single point (10 atoms, 576 k-points): 19 s on 16 vCPUs (AMD EPYC).", "Together these used 22 vCPU-minutes."]}}